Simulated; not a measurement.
{"formula": "(NO2)2(S3O10)", "space_group": "Cc", "property": "refractive index and optical absorption", "method": {"name": "r²SCAN+rVV10 by independent particles, moved to HSE06's gap, without excitons, local fields, phonons or spin–orbit coupling", "program": "dft", "known_error": "In our tests on three crystals of molecules or rare-gas atoms the refractive index was 6 to 9% too high, partly because their relaxed cells are denser than the measured ones."}, "notes": ["Local fields, which are strong in a molecule or a molecular ion, would lower the index most along its bonds, and can halve the birefringence.", "The onsets rest on HSE06's gap, which is too narrow in such crystals, and leave out excitons, which lower a real edge and so take back much of that error, or reverse it. In our two tests, that gap lay 0.3 and 0.4 eV above the measured edge of absorption.", "Coordinates of k are in the reciprocal axes of the conventional cell.", "The remaining notes are on the crystal's structure and ground state.", "In a crystal of molecules, the gap in r²SCAN+rVV10 was typically 35 to 45% narrower than by G₀W₀ in our tests."], "values": {"refractive_index_at_long_wavelengths": 1.63, "electronic_permittivity": 2.64, "refractive_index_at_589_nm": 1.65, "refractive_index_at_589_nm_by_polarisation": {"along c": 1.55, "along b": 1.57, "perpendicular to the bc plane": 1.81}, "birefringence_at_long_wavelengths": 0.239, "birefringence_at_589_nm": 0.253, "abbe_number": 43, "onset_of_direct_absorption_at_1_per_μm_eV": 4.14, "onset_above_band_gap_eV": 0.11, "onset_of_direct_absorption_at_10_per_μm_eV": 5.26, "direct_absorption_at_589_nm_per_μm": 0, "efficiency_of_an_ideal_solar_cell_0.5_μm_thick_by_direct_absorption_percent": 0.0}, "structure": {"cell": {"a": 19.248, "b": 7.056, "c": 7.485, "beta": 101.62}, "sites": [["N", "4a", 0, 0.1539, 0], ["N", "4a", 0.1941, 0.3461, 0.3443], ["S", "4a", 0.1999, 0.1791, 0.842], ["S", "4a", 0.3471, 0.2224, 0.9895], ["S", "4a", 0.4944, 0.1792, 0.9964], ["O", "4a", 0.0325, 0.4969, 0.5145], ["O", "4a", 0.0582, 0.1258, 0.0244], ["O", "4a", 0.1358, 0.374, 0.3103], ["O", "4a", 0.1617, 0.0029, 0.821], ["O", "4a", 0.1951, 0.2912, 0.0008], ["O", "4a", 0.1965, 0.291, 0.6793], ["O", "4a", 0.2526, 0.3239, 0.3775], ["O", "4a", 0.2852, 0.0902, 0.8876], ["O", "4a", 0.3469, 0.2245, 0.1794], ["O", "4a", 0.3471, 0.3969, 0.8927], ["O", "4a", 0.4091, 0.0903, 0.9523], ["O", "4a", 0.4415, 0.3235, 0.4751], ["O", "4a", 0.4982, 0.2908, 0.837], ["O", "4a", 0.4987, 0.2916, 0.1595]], "relaxed_in": "r²SCAN+rVV10", "starting_structure": "a calculated one from the Materials Project"}, "ground_state": {"method": "r²SCAN+rVV10", "program": "dft", "energy_above_hull_meV_per_atom": 0, "magnetic_order": "none"}, "notes_on_the_results": {"notes": ["Every transition is moved up by 1.46 eV, which makes the least direct gap 4.03 eV, as in HSE06. That is also its band gap.", "The transition across r²SCAN+rVV10's least direct gap, at a point near k = (0, 0.5, 0), is forbidden or nearly so: its Kane energy 2|p|²/m is under 0.01 eV. No transition at that point up to 3.0 eV higher has a mean Kane energy of 1 eV.", "Some polarisation reaches 1 per μm at 4.09 eV, and at 4.23 eV all of them do, a spread of 0.14 eV.", "Up to 11 eV, the mean ε₂, smoothed, has 5 peaks, of which the lowest in energy and the most prominent are 0.42 at 4.5 eV, 0.73 at 5.4 eV, 0.41 at 6.6 eV and 7.5 at 9.5 eV."]}, "run_times": {"this_property": ["HSE06 single point with band energies (38 atoms, 30 k-points, bands at 3 k-points): 5.6 min on 32 vCPUs (Intel Xeon).", "r²SCAN+rVV10 single point with independent-particle optics, 2 runs (38 atoms, 48 k-points): 95 s (1 k-point for the optics, 58 empty bands) and 10 min (109 empty bands) on 16 vCPUs (AMD EPYC).", "Together these used 6.2 vCPU-hours."]}}